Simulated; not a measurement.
{"material": "amorphous SiO₂/largely crystalline HfO₂ with an oxide layer of 50% Li and 50% Sn, at 3.6×10¹⁴ cations/cm²", "family": "thinner and thicker dipole layers between amorphous silica and largely crystalline hafnia", "design": {"dopant": "Sn", "codopant": "Li", "share": 50, "cations": 4}, "added_cations_1e14_per_cm2": {"Li": 1.81, "Sn": 1.81}, "method": "Learned potentials made this structure. NEP89 quenched the two films, and PET-MAD relaxed them, and then, with every mass set to 25 u, melted the middle of the stack at 5000 K, held it at 3200 K for 4.5 ps, cooled it to 1400 K in 9 ps and then to 100 K, and relaxed it. r²SCAN at 500 eV (PAW, Γ point, dipole correction) then relaxed it for up to 12 steps, towards 0.12 eV/Å. Atoms tagged 0 stayed where the potentials put them, and those tagged 2 moved as one body. The undoped stacks' and crystalline oxides' values were calculated beforehand in the DFT code, with the same PAW files. A threshold shift is the vacuum step of a blank, which is the same stack with a layer of HfO₂, less this stack's. The blank's layer has as many cations as this one. What HSE06 adds to the blank is taken from a blank with eight. No cell was tested for whether bonds still join the silica to the hafnia.", "check_against_measurements": "At this dose the method failed its check. With La, Al and Y, mean shifts from the blank were 0.165 V off, where predicting no shift gives 0.166, though the three came out in the measured order. From the stack with no layer, which wasn't the check's zero, they were 0.05 V off. The measured values were interpolated or scaled from other doses, and the other elements and quantities are unchecked at this one. No measured shift was compared for Li. No measured shift was compared for Sn.", "limits": "There is no silicon channel, gate metal or fixed charge, and the layer was put at the interface by hand. The potentials have no explicit long-range electrostatics. PET-MAD's energies favour large dipoles more than r²SCAN's do, so it probably exaggerates differences between layers. The slab's free faces can set its gap. The melt's height is fixed by an assumed volume for each oxide, which the added thickness mostly repeats.", "note": "This is one small glass. Its step scatters from glass to glass by 0.6 to 1.2 V, depending on the layer, so only the mean of many is a prediction. A state's shares are as the DFT code divides it among the atoms, and another division would give other shares.", "zero_of_the_shifts": "The blank only adds HfO₂ to HfO₂, which should shift nothing, yet its vacuum step lies 0.21 ± 0.05 V from that of the stack with no layer, for an unknown cause. So the zero of these shifts is unsure by about that much, and those from the blank were mostly more negative than the measured ones.", "threshold_shift_of_all_cells_V": {"mean": -0.306, "standard_error": 0.077, "cells": 124, "mean_from_the_stack_with_no_layer": -0.094}, "r2SCAN": {"vacuum_step_hafnia_less_silica_eV": -0.616, "slab_gap_eV": 2.119, "highest_filled_state_shares": {"Si": 0.0, "O": 0.95, "Hf": 0.05, "Sn": 0.0, "Li": 0.0}, "lowest_empty_state_shares": {"Si": 0.01, "O": 0.54, "Hf": 0.05, "Sn": 0.39, "Li": 0.0}, "threshold_shift_V": -1.076, "largest_force_left_eV_per_angstrom": 0.116, "dopants": {"Li": {"effective_coordination_number": 2.46, "oxygen_bond_angstrom": 1.914, "share_of_its_oxygens_on_Si": 1.0, "share_of_its_oxygens_on_Hf": 0.2}, "Sn": {"effective_coordination_number": 4.47, "oxygen_bond_angstrom": 2.012, "share_of_its_oxygens_on_Si": 0.5, "share_of_its_oxygens_on_Hf": 0.75}}, "Si_O_Si_bridges": 37, "oxygens_on_one_Si": 22, "O_O_bonds": 0}, "structure_from_the_learned_potentials": {"cell_angstrom": [10.5, 10.5, 27.0], "elements": "Si Si O O O Si O Si Si O O Si O O Si O O O O O O Si O O Si Si Si Si O O O Si O O O O Si O Si O O O O O Si O O O Si O O Si O Si O O Si O O O Si O Si O O O O O Si O Si O Hf O Hf O O O O O O O O O Hf Hf Hf Hf O O O O O O O Hf Hf Hf O O O O O Hf Hf O O O O Hf O Hf O O O Hf O Hf Hf O Hf O O Hf O O O O Hf Hf Hf O Hf O O O O O Hf O Hf O O O O Sn O Li O O Sn Li O", "tags": "110100111011100001001011010000100110001000000011011111000101111100111011111111111121212121222112112221222221222212122122121212212121112121111222111111111", "positions_angstrom": [[9.484, 8.868, 16.786], [5.727, 7.528, 9.376], [6.332, 1.3, 5.049], [1.102, 5.989, 12.817], [5.314, 8.679, 8.256], [4.929, 1.329, 5.903], [5.885, 7.68, 18.328], [7.881, 3.58, 10.389], [1.041, 10.423, 12.655], [9.841, 3.925, 6.776], [6.304, 3.371, 10.71], [8.737, 1.113, 11.911], [0.994, 3.858, 11.395], [1.359, 10.039, 5.296], [8.41, 9.022, 7.243], [3.289, 8.158, 5.476], [5.456, 6.79, 6.272], [8.422, 4.83, 11.357], [3.045, 9.826, 7.489], [9.927, 9.384, 6.814], [4.462, 6.576, 9.87], [8.284, 3.799, 7.238], [2.746, 2.438, 9.946], [10.216, 0.892, 12.54], [10.483, 0.13, 5.941], [8.085, 5.15, 12.998], [7.74, 1.018, 5.823], [6.879, 6.454, 6.967], [4.402, 2.863, 5.983], [0.426, 1.409, 6.811], [1.874, 0.197, 11.247], [3.821, 6.833, 6.255], [3.861, 0.31, 5.212], [5.791, 10.287, 17.584], [8.391, 6.765, 13.222], [8.003, 7.577, 6.638], [0.567, 2.962, 7.202], [3.082, 6.84, 7.733], [1.605, 3.563, 9.892], [7.867, 2.301, 6.81], [8.279, 9.181, 8.835], [9.19, 0.723, 5.07], [6.716, 6.516, 8.586], [3.444, 5.372, 5.629], [4.472, 10.071, 8.262], [1.948, 3.514, 6.628], [9.341, 1.877, 15.159], [3.953, 0.111, 9.713], [2.856, 9.693, 5.858], [5.578, 8.002, 13.599], [8.74, 2.237, 10.735], [3.414, 5.781, 8.896], [6.502, 8.321, 10.552], [7.897, 1.389, 14.635], [8.104, 3.951, 8.83], [0.556, 2.949, 8.82], [3.469, 4.04, 6.578], [0.543, 8.885, 12.922], [7.447, 10.14, 6.605], [9.246, 4.351, 13.778], [5.821, 8.756, 17.111], [4.217, 1.708, 11.798], [1.874, 4.557, 12.639], [0.465, 9.49, 16.668], [3.98, 4.497, 8.083], [5.157, 0.792, 7.436], [2.098, 5.118, 9.589], [6.519, 0.409, 9.67], [3.152, 1.051, 10.747], [7.414, 4.981, 6.542], [7.37, 9.694, 10.097], [8.264, 10.111, 11.438], [5.68, 3.954, 15.897], [9.001, 5.094, 18.292], [7.454, 6.067, 17.692], [9.34, 8.252, 15.225], [9.343, 7.599, 17.834], [7.743, 1.81, 13.047], [4.302, 5.618, 15.617], [4.783, 2.938, 14.187], [7.61, 10.283, 14.491], [9.239, 2.085, 18.268], [2.297, 9.379, 21.942], [6.903, 8.024, 16.119], [2.295, 2.695, 20.417], [7.478, 8.35, 14.194], [5.794, 7.944, 20.422], [0.002, 3.514, 15.122], [4.045, 6.54, 19.936], [4.374, 8.277, 16.438], [9.296, 9.375, 21.947], [7.545, 9.062, 20.13], [2.294, 1.319, 21.889], [7.346, 5.078, 15.98], [0.261, 3.75, 17.063], [4.047, 0.03, 21.514], [3.045, 1.855, 14.807], [7.504, 1.216, 17.793], [2.296, 6.569, 21.892], [0.545, 9.062, 20.127], [0.548, 6.542, 19.936], [2.31, 7.934, 14.91], [0.545, 3.812, 20.124], [5.795, 2.696, 20.417], [7.546, 0.028, 21.515], [2.293, 4.127, 21.943], [7.544, 6.542, 19.936], [2.369, 2.628, 18.399], [4.044, 1.291, 19.933], [7.546, 5.279, 21.516], [0.548, 1.29, 19.931], [9.296, 2.695, 20.416], [5.854, 2.334, 18.286], [5.797, 4.124, 21.946], [2.284, 5.26, 17.969], [4.045, 5.279, 21.518], [7.547, 1.291, 19.932], [2.421, 9.293, 16.781], [0.546, 5.278, 21.515], [9.296, 6.566, 21.89], [0.313, 5.664, 17.74], [4.046, 3.813, 20.129], [3.995, 2.886, 16.468], [9.296, 7.945, 20.421], [1.336, 1.905, 15.845], [4.049, 9.065, 20.125], [9.296, 1.315, 21.885], [8.483, 10.045, 17.223], [2.297, 7.945, 20.42], [3.882, 6.232, 17.854], [0.546, 0.03, 21.513], [3.66, 0.333, 15.987], [4.015, 1.421, 17.806], [2.113, 0.463, 13.724], [5.795, 9.373, 21.951], [5.597, 5.075, 17.804], [9.296, 4.125, 21.944], [2.515, 7.872, 18.192], [5.073, 3.53, 12.339], [6.917, 2.047, 15.814], [0.731, 1.752, 17.761], [5.797, 1.313, 21.884], [7.546, 3.813, 20.127], [5.793, 6.564, 21.892], [1.739, 3.582, 13.939], [4.157, 7.287, 14.649], [3.44, 4.691, 12.245], [5.529, 1.761, 9.96], [6.536, 4.714, 13.238], [0.326, 5.913, 15.662], [0.45, 7.338, 14.22], [10.258, 5.457, 11.406], [2.282, 0.214, 18.1]]}, "structure_after_r2SCAN": {"cell_angstrom": [10.5, 10.5, 27.0], "elements": "Si Si O O O Si O Si Si O O Si O O Si O O O O O O Si O O Si Si Si Si O O O Si O O O O Si O Si O O O O O Si O O O Si O O Si O Si O O Si O O O Si O Si O O O O O Si O Si O Hf O Hf O O O O O O O O O Hf Hf Hf Hf O O O O O O O Hf Hf Hf O O O O O Hf Hf O O O O Hf O Hf O O O Hf O Hf Hf O Hf O O Hf O O O O Hf Hf Hf O Hf O O O O O Hf O Hf O O O O Sn O Li O O Sn Li O", "tags": "110100111011100001001011010000100110001000000011011111000101111100111011111111111121212121222112112221222221222212122122121212212121112121111222111111111", "positions_angstrom": [[9.462, 8.574, 16.65], [5.713, 7.521, 9.374], [6.332, 1.3, 5.049], [1.075, 5.798, 12.734], [5.314, 8.679, 8.256], [4.929, 1.329, 5.903], [5.772, 7.401, 18.16], [7.878, 3.469, 10.362], [0.993, 10.213, 12.566], [9.841, 3.925, 6.776], [6.295, 3.215, 10.638], [8.749, 1.017, 11.857], [1.078, 3.689, 11.37], [1.359, 10.039, 5.296], [8.41, 9.022, 7.243], [3.289, 8.158, 5.476], [5.456, 6.79, 6.272], [8.496, 4.692, 11.28], [3.045, 9.826, 7.489], [9.927, 9.384, 6.814], [4.453, 6.569, 9.868], [8.284, 3.799, 7.238], [2.826, 2.363, 9.886], [10.214, 0.76, 12.49], [10.483, 0.13, 5.941], [8.139, 4.983, 12.907], [7.74, 1.018, 5.823], [6.879, 6.454, 6.967], [4.402, 2.863, 5.983], [0.426, 1.409, 6.811], [1.814, 0.084, 11.163], [3.821, 6.833, 6.255], [3.861, 0.31, 5.212], [5.765, 9.99, 17.457], [8.508, 6.578, 13.122], [8.003, 7.577, 6.638], [0.567, 2.962, 7.202], [3.082, 6.84, 7.733], [1.667, 3.482, 9.87], [7.867, 2.301, 6.81], [8.279, 9.181, 8.835], [9.19, 0.723, 5.07], [6.716, 6.516, 8.586], [3.444, 5.372, 5.629], [4.472, 10.071, 8.262], [1.948, 3.514, 6.628], [9.334, 1.593, 15.073], [3.961, 0.074, 9.727], [2.856, 9.693, 5.858], [5.587, 7.621, 13.491], [8.754, 2.13, 10.672], [3.405, 5.778, 8.903], [6.476, 8.32, 10.543], [7.888, 1.128, 14.54], [8.104, 3.951, 8.83], [0.556, 2.949, 8.82], [3.469, 4.04, 6.578], [0.444, 8.684, 12.78], [7.447, 10.14, 6.605], [9.226, 4.112, 13.708], [5.761, 8.471, 16.943], [3.928, 1.62, 12.041], [1.921, 4.413, 12.614], [0.467, 9.092, 16.441], [3.98, 4.497, 8.083], [5.157, 0.792, 7.436], [2.12, 5.065, 9.601], [6.472, 0.396, 9.635], [3.116, 0.972, 10.775], [7.414, 4.981, 6.542], [7.334, 9.686, 10.069], [8.262, 10.042, 11.368], [5.662, 3.516, 16.113], [8.928, 4.838, 18.146], [7.379, 5.814, 17.561], [9.263, 7.986, 15.103], [9.292, 7.351, 17.732], [7.72, 1.657, 12.986], [4.248, 5.317, 15.638], [4.931, 2.757, 14.181], [7.567, 10.04, 14.339], [9.163, 1.823, 18.12], [2.21, 9.104, 21.777], [6.901, 7.766, 16.002], [2.208, 2.419, 20.251], [7.448, 8.105, 14.065], [5.708, 7.668, 20.257], [0.012, 3.23, 14.993], [3.958, 6.265, 19.771], [4.363, 8.041, 16.181], [9.21, 9.1, 21.782], [7.458, 8.787, 19.964], [2.208, 1.043, 21.724], [7.218, 4.763, 15.895], [0.197, 3.472, 16.916], [3.96, -0.246, 21.349], [3.076, 1.608, 14.585], [7.468, 0.896, 17.659], [2.209, 6.294, 21.726], [0.459, 8.787, 19.961], [0.462, 6.266, 19.77], [2.31, 7.629, 14.709], [0.458, 3.537, 19.958], [5.709, 2.42, 20.251], [7.46, -0.247, 21.35], [2.206, 3.852, 21.778], [7.457, 6.267, 19.771], [2.267, 2.325, 18.239], [3.958, 1.016, 19.767], [7.459, 5.003, 21.35], [0.461, 1.015, 19.766], [9.209, 2.419, 20.251], [5.781, 2.134, 18.01], [5.71, 3.848, 21.78], [2.202, 4.965, 17.917], [3.958, 5.003, 21.352], [7.46, 1.015, 19.767], [2.425, 9.01, 16.52], [0.46, 5.003, 21.349], [9.209, 6.29, 21.724], [0.251, 5.391, 17.618], [3.959, 3.538, 19.963], [3.822, 2.607, 16.313], [9.209, 7.669, 20.255], [1.337, 1.638, 15.665], [3.962, 8.79, 19.96], [9.209, 1.039, 21.72], [8.527, 9.803, 17.081], [2.21, 7.67, 20.254], [3.791, 5.935, 17.71], [0.46, -0.246, 21.347], [3.671, 0.094, 15.809], [3.89, 1.14, 17.628], [2.056, 0.119, 13.686], [5.708, 9.097, 21.785], [5.55, 4.8, 17.82], [9.21, 3.85, 21.778], [2.504, 7.608, 17.971], [5.123, 3.397, 12.363], [6.915, 1.722, 15.74], [0.653, 1.46, 17.558], [5.71, 1.038, 21.718], [7.46, 3.538, 19.961], [5.706, 6.289, 21.726], [1.788, 3.388, 13.866], [4.136, 6.869, 14.484], [3.506, 4.639, 12.319], [5.653, 1.901, 9.309], [6.568, 4.639, 13.028], [0.303, 5.721, 15.571], [0.392, 7.137, 14.105], [10.32, 5.358, 11.284], [2.192, -0.081, 17.865]]}, "run_times": ["melt and quench of 2 cells with the learned potential PET-MAD, 64 runs (153 atoms): 2,410 to 6,810 s each on 4 vCPUs (AMD EPYC, Intel Xeon).", "r²SCAN relaxation, 128 runs (153 atoms): 100 to 807 s each on 16 vCPUs (AMD EPYC, Intel Xeon).", "HSE06 single point, 4 runs (153 atoms): 536 to 932 s each on 16 vCPUs (AMD EPYC, Intel Xeon)."]}